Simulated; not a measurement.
{"reaction": "[AlF3]2 → 2 AlF3", "what": "Splitting the dimer of aluminium trifluoride, in the gas", "about": "Each species is calculated as one uncharged molecule in vacuum, in its lowest form found, whatever its form in a real solid, liquid or vapour. Molecules are chosen to fill series, and some have never been made.", "series": ["Splitting the dimer of MF3, in the gas", "Splitting the dimer of AlZ3, in the gas"], "method": {"program": "The DFT code, in Gaussian basis sets, with all electrons and scalar relativity (X2C).", "structures": "Shapes, conformers and spins were searched with the learned potential OrbMol-v2. The lowest few of each spin were then relaxed in PBE0-D3(BJ), which also gave the harmonic vibrations. That used x2c-TZVPPall on C and H, and the energies' basis on other atoms.", "energies": "Single points on those structures, each with a search for lower electronic states, in x2c-TZVPPall (quadruple zeta from K on) with added diffuse functions, and with no counterpoise correction. Open shells are unrestricted, and so is a singlet where that lowers it. Each species has the spin that is lowest in ωB97M-V, which is the main method. ωB97M(2) is a double hybrid.", "CCSD(T)": "On restricted Hartree–Fock orbitals, in x2c-TZVPPall, plus MP2's change on going to x2c-QZVPPall with added diffuse functions. Hf to Hg instead have cc-pwCVTZ-PP and cc-pwCVQZ-PP, with core potentials. The valence is correlated, with any shells just under it, and the rest is frozen. It isn't extrapolated to a complete basis.", "thermal_terms": "An ideal gas at 1 bar, of rigid rotors with PBE0-D3(BJ)'s unscaled harmonic vibrations. The entropy of modes under about 100 cm⁻¹ is damped by Grimme's formula. Only one conformer counts, so entropies and free energies of floppy molecules are rough. All the methods share these terms, and the spin–orbit shift.", "charges_and_bond_orders": "Intrinsic charges and spin populations come from the DFT code's own form of intrinsic atomic orbitals, and bond orders are Wiberg–Mayer indices in similar orbitals.", "spin_orbit_coupling": "Only degenerate radicals' first-order lowering is counted, from their PBE0 orbitals, or for a free atom from the DFT code's built-in PBE atom."}, "check_against_measurements": "On 20 measured enthalpies of splitting dimers (halides of Li, Na, K, Al, Ga, In, Sn and Fe, and Al2Me6), ωB97M-V is off by a mean of 5 kJ/mol (3.1%), and passes the marks that were set beforehand. Its changes between like molecules are 14% off, and 28 of the 28 clear ones have the right sign. The other methods' mean errors are PBE0-D3(BJ) 3.7%, r²SCAN-D4 3.7%, ωB97M(2) 2.9%, CCSD(T) 1.5% on 12. CCSD(T)'s leaves out 2 cases with a free Cu atom or opposed spins, withheld by a rule made after this check showed that such values can be far off.", "check_of_the_search": "Of 139 random reactions that were searched again, with 2.5 times the effort and other random starts, 0 of 263 species and 2 of 32 saddles came out over 4 kJ/mol lower. The largest fall in a barrier was 41 kJ/mol (13%). The reaction enthalpies moved by a mean of 0.1 kJ/mol (0.04%). That leaves out 1 whose repeat hadn't ended.", "products_less_reactants": {"enthalpy_at_298_K_kJ_per_mol": {"ωB97M-V": 202.2, "PBE0-D3(BJ)": 199.1, "r²SCAN-D4": 210.2, "ωB97M(2)": 199.1, "CCSD(T)": 207.6}, "agreement": "The 5 values agree on its sign. They span 11 kJ/mol, or 5% of ωB97M-V's.", "its_parts_kJ_per_mol": {"ωB97M-V electronic energy": 207.4, "spin–orbit shift": 0.0, "PBE0-D3(BJ) zero-point energy": -6.0, "heating to 298 K": 0.8}, "PBE0-D3(BJ)_entropy_at_298_K_J_per_mol_K": 167, "ωB97M-V_Gibbs_energy_at_1_bar_kJ_per_mol": {"298 K": 153, "500 K": 118, "700 K": 84}, "D3(BJ)_dispersion's_part_of_PBE0's_value_kJ_per_mol": 6.8}, "ceilings_on_the_rate": {"method": "A rough ceiling, as no path was searched: the equilibrium constant, times the rate at which the two products would rejoin if every collision of hard spheres 5 Å across did so, and at most kT/h. A barrier to rejoining, a change of spin or the need to line up makes the real rate lower, perhaps by powers of ten. It's the forward rate alone, in the high-pressure limit, so a small molecule at a reactor's pressure can be far slower, and a surface far faster. The rates aren't checked against measurements, and an error of 10 kJ/mol changes one 8-fold at 300 °C. The methods share their entropies, whose error can be tenfold too, and isn't in the spread.", "200 °C": {"log10_of_the_rate_per_s": {"ωB97M-V": -4.0, "PBE0-D3(BJ)": -3.7, "r²SCAN-D4": -4.9, "ωB97M(2)": -3.7, "CCSD(T)": -4.6}, "spread_across_methods_in_powers_of_ten": 1.2, "in_ωB97M-V": {"set_by": "the products' parting", "ΔH_kJ_per_mol": 200, "log10_of_the_prefactor_of_exp(−ΔH/RT)_per_s": 18.0}}, "300 °C": {"log10_of_the_rate_per_s": {"ωB97M-V": -0.2, "PBE0-D3(BJ)": 0.1, "r²SCAN-D4": -0.9, "ωB97M(2)": 0.1, "CCSD(T)": -0.7}, "spread_across_methods_in_powers_of_ten": 1.0, "in_ωB97M-V": {"set_by": "the products' parting", "ΔH_kJ_per_mol": 198, "log10_of_the_prefactor_of_exp(−ΔH/RT)_per_s": 17.9}}, "400 °C": {"log10_of_the_rate_per_s": {"ωB97M-V": 2.5, "PBE0-D3(BJ)": 2.8, "r²SCAN-D4": 1.9, "ωB97M(2)": 2.8, "CCSD(T)": 2.1}, "spread_across_methods_in_powers_of_ten": 0.9, "in_ωB97M-V": {"set_by": "the products' parting", "ΔH_kJ_per_mol": 196, "log10_of_the_prefactor_of_exp(−ΔH/RT)_per_s": 17.8}}}, "species": [{"species": "[AlF3]2", "name": "aluminium trifluoride dimer", "formula": "Al2F6", "spin": "singlet", "starts_relaxed": {"by the learned potential": 40, "by DFT, until clearly higher": 3}, "in_PBE0-D3(BJ)": {"bonds_to_the_centre": [{"ligand": "F", "count": 4, "distances_Å": {"Al–F": 1.627}, "bond_order": 0.67, "relaxed_force_constant_N_per_m": 509, "ligand's_intrinsic_charge_e": -0.6}, {"ligand": "F", "count": 2, "binds": "bridging", "distances_Å": {"Al–F": [1.799, 1.799]}, "sum_of_those_bonds'_orders": 0.75, "ligand's_intrinsic_charge_e": -0.54}], "angles_degrees": {"F–Al–F": [81, 111, 124]}, "distance_between_the_centres_Å": 2.738, "bond_order_between_the_centres": 0.03, "centre's_charge_e": {"intrinsic": 1.73, "Bader": 2.59}, "dipole_moment_D": 0.01, "highest_filled_level_eV": -12.02, "orbital_gap_eV": 10.56, "zero_point_energy_kJ_per_mol": 46.7, "entropy_at_298_K_J_per_mol_K": 388, "strongest_harmonic_infrared_bands_[cm⁻¹,km/mol]": [[226, 81], [560, 179], [584, 256], [791, 331], [977, 357]], "atoms_Å": "Al 0.000 0.000 0.000; F 0.510 0.708 1.374; F -1.239 -1.258 0.344; F 0.992 -0.475 -1.200; Al -2.686 -0.420 -0.320; F -3.686 0.051 0.875; F -1.448 0.840 -0.658; F -3.186 -1.128 -1.698"}}, {"species": "AlF3", "name": "aluminium trifluoride", "formula": "AlF3", "spin": "singlet", "starts_relaxed": {"by the learned potential": 16, "by DFT, until clearly higher": 3}, "in_PBE0-D3(BJ)": {"bonds_to_the_centre": [{"ligand": "F", "count": 3, "distances_Å": {"Al–F": 1.629}, "bond_order": 0.67, "relaxed_force_constant_N_per_m": 509, "ligand's_intrinsic_charge_e": -0.6}], "angles_degrees": {"F–Al–F": [120]}, "centre's_charge_e": {"intrinsic": 1.81, "Bader": 2.57}, "dipole_moment_D": 0.0, "highest_filled_level_eV": -11.77, "orbital_gap_eV": 10.07, "zero_point_energy_kJ_per_mol": 20.3, "entropy_at_298_K_J_per_mol_K": 278, "strongest_harmonic_infrared_bands_[cm⁻¹,km/mol]": [[246, 67], [298, 140], [957, 382]], "atoms_Å": "Al 0.000 0.000 0.000; F 0.322 0.973 -1.266; F 1.155 -0.307 1.106; F -1.477 -0.667 0.160"}}], "notes_on_the_results": {"remarks": ["The dimer is bridged by 2 F."]}, "run_times": ["search over shapes, conformers and spins, with the learned potential OrbMol-v2, 2 runs (4 to 8 atoms): 17 to 64 s each on 4 vCPUs (AMD EPYC).", "PBE0-D3(BJ) relaxations and vibrations, in the DFT code, 2 runs (4 to 8 atoms): 30 to 177 s each on 4 vCPUs (AMD EPYC).", "single points in four functionals, with PBE0's charges and bond orders, in the DFT code, 2 runs (4 to 8 atoms): 12 to 34 s each on 4 vCPUs (AMD EPYC).", "CCSD(T) in a triple-zeta basis, and MP2 in a quadruple-zeta one, in the DFT code (8 atoms): 37 s on 16 vCPUs (AMD EPYC).", "CCSD(T) in a triple-zeta basis, and MP2 in a quadruple-zeta one, in the DFT code (4 atoms): 7 s on 4 vCPUs (AMD EPYC)."]}